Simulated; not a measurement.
{"formula": "LiSrSb", "space_group": "Pnma", "property": "electronic permittivity and Born charges", "method": {"name": "HSE06 perturbation theory, with the ions held, on the structure from r²SCAN+rVV10", "program": "dft", "known_error": "In our tests of HSE06 on 19 crystals without moments, the electronic permittivity was typically 2% from the measured one, and at worst 35% too low."}, "notes": ["The indices and the reflectance, at normal incidence, hold well below the gap and above the vibrations, and the polarisability is by Clausius and Mossotti's relation. A single permittivity is a mean over directions, and the single index and the reflectance follow from the mean electronic permittivity. The principal indices are listed lowest first, and the birefringence is their spread.", "Tensors have x along a and y in the plane of a and b, and a Born tensor is that of the atom at its site's listed position, with a row for each direction of the field.", "The structure's stability wasn't tested in HSE06.", "The values leave out spin–orbit coupling.", "The remaining notes are on the crystal's structure and ground state.", "Without spin–orbit coupling, a narrow gap in r²SCAN+rVV10 of a compound of Sb, Te, Hg or Tl can be too wide as well as too narrow.", "With spin–orbit coupling a gap in r²SCAN+rVV10 is usually too narrow, so it needn't be nearer the real one than the gap without."], "caution": "Some of these results are doubtful; see the notes after them.", "values": {"electronic_permittivity": 8.55, "refractive_index": 2.92, "principal_refractive_indices": [2.909, 2.912, 2.953], "birefringence": 0.045, "reflectance_below_the_gap": 0.241, "electronic_polarisability_Å3_per_formula_unit": 13.9, "electronic_permittivity_tensor": [[8.72, 0, 0], [0, 8.48, 0], [0, 0, 8.46]], "born_charges_e": [{"site": "Li", "mean": 0.87, "tensor": [[0.87, 0, 0.11], [0, 0.88, 0], [0.05, 0, 0.87]]}, {"site": "Sr", "mean": 2.3, "tensor": [[2.32, 0, 0.02], [0, 2.31, 0], [0.04, 0, 2.26]]}, {"site": "Sb", "mean": -3.17, "tensor": [[-3.19, 0, 0.04], [0, -3.19, 0], [-0.1, 0, -3.13]]}]}, "structure": {"cell": {"a": 8.026, "b": 4.814, "c": 8.43}, "sites": [["Li", "4c", 0.1588, 0.25, 0.0757], ["Sr", "4c", 0.0033, 0.25, 0.7079], ["Sb", "4c", 0.2767, 0.25, 0.4067]], "relaxed_in": "r²SCAN+rVV10", "starting_structure": "a measured one from the Crystallography Open Database"}, "ground_state": {"method": "r²SCAN+rVV10", "program": "dft", "energy_above_hull_meV_per_atom": 0, "magnetic_order": "none"}, "notes_on_the_results": {"notes": ["Where the gap without exact exchange is narrow or closed, as it is here, HSE06's electronic permittivity can be far off."]}, "run_times": {"this_property": ["HSE06 single point (12 atoms, 24 k-points): 9 s on 16 vCPUs (AMD EPYC).", "HSE06 DFPT permittivity and Born charges with their ground state (12 atoms, 24 k-points, 768-point k-mesh for the field's response in a reduced basis, 896-point k-mesh for the sum of the electric susceptibility, 12-point k-mesh for the exact exchange in that response): 52 min on 32 vCPUs (Intel Xeon).", "Together these used 28 vCPU-hours."]}}